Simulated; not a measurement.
{"material": "amorphous SiO₂/largely crystalline HfO₂ with an oxide layer of 75% Sn and 25% Tm", "family": "dipole layers between amorphous silica and largely crystalline hafnia", "design": {"dopant": "Sn", "codopant": "Tm", "share": 25}, "added_cations_1e14_per_cm2": {"Sn": 5.44, "Tm": 1.81}, "method": "Learned potentials made this structure. NEP89 quenched the two films, and PET-MAD relaxed them, and then, with every mass set to 25 u, melted the middle of the stack at 5000 K, held it at 3200 K for 4.5 ps, cooled it to 1400 K in 9 ps and then to 100 K, and relaxed it. r²SCAN in our DFT code at 500 eV (PAW, Γ point, dipole correction) then relaxed it for up to 12 steps, towards 0.12 eV/Å. Atoms tagged 0 stayed where the potentials put them, and those tagged 2 moved as one body. The undoped stacks' and crystalline oxides' values were calculated beforehand in our DFT code, with the same PAW files. A threshold shift is the vacuum step of a blank, which is the same stack with a layer of HfO₂, less this stack's. The learned potential is poor for open 4f shells, so it melted Lu in place of Tm, and only the DFT relaxation tells the two apart. There Tm is trivalent, with its 4f electrons held in the core, so their levels are left out of the gap.", "check_against_measurements": "This method missed its check: for six elements, differences between mean shifts were 0.32 V off, where 0.25 was allowed and predicting no change gives 0.44. That supports a large change's direction, and not its size. The other quantities are unchecked. No measured shift was compared for Sn. No measured shift was compared for Tm.", "limits": "There is no silicon channel, gate metal or fixed charge, and the layer was put at the interface by hand. The potentials have no explicit long-range electrostatics. PET-MAD's energies favour large dipoles more than r²SCAN's do, so it probably exaggerates differences between layers. The slab's free faces can set its gap. The melt's height is fixed by an assumed volume for each oxide, which the added thickness mostly repeats.", "note": "This is one small glass. Its step scatters from glass to glass by 0.6 to 1.2 V, depending on the layer, so only the mean of many is a prediction. A state's shares are as our DFT code divides it among the atoms, and another division would give other shares.", "caution": "Some of these results are doubtful; see the notes after them.", "zero_of_the_shifts": "The blank only adds HfO₂ to HfO₂, which should shift nothing, yet its vacuum step lies 0.26 ± 0.05 V from that of the stack with no layer, for an unknown cause. So the zero of these shifts is unsure by about that much, and those from the blank were mostly more negative than the measured ones. This layer's mean shift is negative from the blank and positive from the stack with no layer, so the calculation doesn't show which way it moves a threshold.", "threshold_shift_of_all_cells_V": {"mean": -0.07, "standard_error": 0.075, "cells": 117, "mean_from_the_stack_with_no_layer": 0.19}, "r2SCAN": {"vacuum_step_hafnia_less_silica_eV": -1.118, "slab_gap_eV": 3.278, "highest_filled_state_shares": {"O": 0.96, "Si": 0.0, "Hf": 0.04, "Sn": 0.0, "Tm": 0.0}, "lowest_empty_state_shares": {"O": 0.56, "Si": 0.04, "Hf": 0.06, "Sn": 0.34, "Tm": 0.0}, "threshold_shift_V": -0.885, "largest_force_left_eV_per_angstrom": 0.12, "dopants": {"Sn": {"effective_coordination_number": 5.25, "oxygen_bond_angstrom": 2.038, "share_of_its_oxygens_on_Si": 0.37, "share_of_its_oxygens_on_Hf": 0.67}, "Tm": {"effective_coordination_number": 4.52, "oxygen_bond_angstrom": 2.153, "share_of_its_oxygens_on_Si": 0.7, "share_of_its_oxygens_on_Hf": 0.3}}, "Si_O_Si_bridges": 40, "oxygens_on_one_Si": 16, "O_O_bonds": 0}, "structure_from_the_learned_potentials": {"cell_angstrom": [10.5, 10.5, 30.0], "elements": "O O Si O Si Si Si O O O O Si O O O O O O O Si O Si O Si O Si Si O O Si O Si O O O O O Si O O Si O Si Si O O Si O O O O Si Si O O O Si O Si O O O O O O O O Si O Si Si O Hf O O Hf O Hf O O Hf O Hf O O O O O Hf Hf O O Hf O O O O Hf O O Hf O O O O O O O Hf Hf O O O O Hf O Hf O Hf Hf O O Hf Hf Hf O O Hf O O Hf O Hf O O O O Hf O Hf O O O O O Sn O Sn O Sn O Tm O O O O Sn Sn O Sn O O O Tm O O O", "tags": "01110001101101101001010101101101101111000100010111111011000110001001110122111111122221211221121121211211112212212122222112221121222221112211212111111111111111111111111", "positions_angstrom": [[1.367, 3.552, 9.337], [1.633, 4.931, 11.662], [7.04, 4.642, 9.816], [4.192, 3.82, 13.439], [2.68, 0.043, 7.542], [1.785, 3.06, 7.841], [7.221, 2.867, 6.226], [1.069, 10.403, 11.856], [9.155, 9.522, 11.303], [1.906, 1.447, 7.774], [6.726, 10.456, 11.765], [4.022, 8.106, 12.619], [5.672, 4.278, 8.929], [1.397, 9.395, 21.047], [5.074, 6.799, 12.787], [3.459, 10.0, 8.888], [3.525, 1.327, 12.578], [0.466, 3.497, 6.916], [2.461, 7.602, 8.867], [1.896, 1.173, 12.652], [6.526, 1.433, 5.824], [0.272, 5.067, 12.577], [8.234, 2.994, 7.578], [7.548, 9.407, 10.891], [9.153, 5.465, 6.848], [6.637, 6.612, 12.195], [9.433, 1.356, 17.091], [6.089, 9.77, 7.058], [9.829, 1.42, 10.404], [6.796, 1.347, 12.588], [8.081, 5.749, 9.166], [10.387, 10.406, 10.668], [1.369, 2.394, 11.744], [5.876, 3.805, 6.439], [2.467, 3.576, 15.701], [10.269, 6.555, 12.418], [6.528, 5.352, 11.184], [2.002, 3.595, 10.842], [10.291, 7.312, 8.161], [7.688, 7.738, 7.636], [4.943, 3.433, 7.749], [9.206, 10.231, 16.806], [8.811, 6.591, 7.969], [9.366, 3.856, 6.696], [3.839, 0.305, 6.394], [3.911, 8.441, 11.017], [5.399, 0.698, 6.791], [3.597, 3.347, 10.849], [9.782, 3.926, 11.932], [7.693, 6.374, 13.389], [0.559, 4.79, 14.213], [1.573, 4.901, 15.499], [9.014, 2.681, 11.226], [5.242, 8.067, 8.848], [7.928, 3.328, 10.216], [8.053, 5.064, 17.137], [3.756, 8.474, 9.42], [8.5, 3.417, 5.306], [6.584, 8.789, 8.226], [5.801, 2.381, 11.861], [2.538, 7.915, 13.15], [1.533, 9.385, 7.245], [3.312, 3.668, 7.539], [7.314, 9.8, 9.275], [6.397, 1.152, 14.145], [0.505, 9.265, 9.638], [5.182, 1.82, 7.981], [9.813, 8.813, 16.181], [8.304, 1.903, 12.459], [4.293, 2.797, 12.239], [1.046, 8.33, 8.424], [10.191, 8.871, 14.642], [8.238, 9.583, 23.16], [4.74, 0.518, 24.687], [4.117, 7.991, 16.999], [1.224, 10.478, 19.289], [1.276, 6.812, 20.806], [4.685, 5.207, 19.097], [6.459, 1.024, 19.066], [4.789, 9.198, 21.067], [9.921, 2.714, 20.542], [9.986, 5.45, 22.878], [1.234, 4.331, 23.164], [2.988, 0.195, 22.875], [2.986, 5.442, 22.869], [8.05, 2.122, 16.945], [9.988, 0.2, 22.867], [9.997, 4.015, 19.033], [6.03, 7.976, 17.209], [6.488, 6.918, 24.26], [1.236, 0.517, 24.688], [6.832, 8.968, 18.895], [4.51, 0.651, 18.12], [1.233, 2.959, 24.638], [8.582, 7.713, 16.369], [8.163, 6.774, 20.725], [4.733, 2.96, 24.642], [8.285, 5.325, 19.201], [2.986, 2.916, 22.682], [8.073, 9.328, 21.098], [6.373, 2.508, 20.499], [8.235, 5.77, 24.694], [6.395, 6.53, 18.785], [1.127, 4.067, 21.046], [3.004, 9.516, 19.023], [6.476, 3.885, 18.997], [9.986, 8.173, 22.681], [6.487, 8.172, 22.677], [6.389, 7.891, 20.571], [9.988, 6.92, 24.266], [4.737, 5.769, 24.683], [4.624, 6.714, 20.528], [9.988, 2.924, 22.68], [8.221, 4.051, 20.937], [2.988, 6.915, 24.256], [2.987, 8.168, 22.673], [9.989, 1.667, 24.262], [6.489, 0.199, 22.87], [6.488, 1.665, 24.265], [2.886, 2.815, 20.599], [8.234, 1.52, 20.776], [8.238, 0.517, 24.688], [1.237, 9.582, 23.159], [2.988, 1.665, 24.266], [8.168, 10.44, 19.448], [4.752, 3.975, 20.96], [8.237, 8.212, 24.633], [3.052, 8.099, 20.526], [4.736, 8.21, 24.631], [8.239, 2.959, 24.635], [4.737, 4.327, 23.163], [6.488, 5.446, 22.872], [8.238, 4.334, 23.165], [4.348, 1.61, 20.007], [1.466, 1.047, 14.165], [9.96, 6.524, 18.992], [1.239, 8.21, 24.632], [4.738, 9.581, 23.159], [5.865, 9.958, 16.682], [6.547, 3.448, 16.881], [1.239, 5.769, 24.689], [5.03, 2.147, 17.003], [6.482, 2.92, 22.684], [4.918, 4.915, 17.104], [7.064, 7.92, 11.295], [7.828, 6.025, 15.358], [1.006, 5.528, 16.924], [2.281, 7.306, 16.907], [0.778, 8.602, 16.997], [2.025, 1.679, 16.007], [4.798, 9.252, 13.452], [0.55, 8.368, 12.897], [2.841, 4.153, 19.108], [6.088, 6.964, 15.519], [6.682, 4.313, 15.067], [9.826, 1.251, 18.728], [1.125, 5.344, 19.26], [5.074, 10.461, 14.923], [2.722, 6.66, 18.761], [9.984, 7.777, 20.639], [2.682, 6.137, 15.251], [3.469, 0.283, 15.997], [0.117, 2.024, 16.289], [4.692, 5.261, 14.879], [2.364, 1.289, 18.012], [9.986, 9.328, 19.358], [1.225, 1.554, 20.55]]}, "structure_after_r2SCAN": {"cell_angstrom": [10.5, 10.5, 30.0], "elements": "O O Si O Si Si Si O O O O Si O O O O O O O Si O Si O Si O Si Si O O Si O Si O O O O O Si O O Si O Si Si O O Si O O O O Si Si O O O Si O Si O O O O O O O O Si O Si Si O Hf O O Hf O Hf O O Hf O Hf O O O O O Hf Hf O O Hf O O O O Hf O O Hf O O O O O O O Hf Hf O O O O Hf O Hf O Hf Hf O O Hf Hf Hf O O Hf O O Hf O Hf O O O O Hf O Hf O O O O O Sn O Sn O Sn O Tm O O O O Sn Sn O Sn O O O Tm O O O", "tags": "01110001101101101001010101101101101111000100010111111011000110001001110122111111122221211221121121211211112212212122222112221121222221112211212111111111111111111111111", "positions_angstrom": [[1.367, 3.552, 9.337], [1.565, 4.852, 11.702], [7.022, 4.632, 9.786], [3.87, 3.721, 13.394], [2.68, 0.043, 7.542], [1.785, 3.06, 7.841], [7.221, 2.867, 6.226], [1.028, 10.344, 11.747], [9.115, 9.474, 11.287], [1.906, 1.447, 7.774], [6.701, 10.435, 11.778], [3.98, 8.133, 12.588], [5.672, 4.278, 8.929], [0.824, 8.965, 20.589], [5.008, 6.803, 12.669], [3.459, 10.0, 8.888], [3.382, 1.229, 12.669], [0.466, 3.497, 6.916], [2.461, 7.602, 8.867], [1.742, 1.098, 12.595], [6.526, 1.433, 5.824], [0.065, 5.041, 12.35], [8.234, 2.994, 7.578], [7.506, 9.395, 10.886], [9.153, 5.465, 6.848], [6.573, 6.599, 12.107], [8.864, 1.029, 16.758], [6.089, 9.77, 7.058], [9.702, 1.355, 10.346], [6.696, 1.317, 12.622], [8.081, 5.749, 9.166], [10.313, 10.373, 10.619], [1.268, 2.328, 11.694], [5.876, 3.805, 6.439], [1.841, 3.336, 15.472], [10.187, 6.54, 12.051], [6.468, 5.326, 11.13], [1.936, 3.543, 10.848], [10.291, 7.312, 8.161], [7.688, 7.738, 7.636], [4.943, 3.433, 7.749], [8.647, 9.919, 16.404], [8.811, 6.591, 7.969], [9.366, 3.856, 6.696], [3.839, 0.305, 6.394], [3.871, 8.512, 11.005], [5.399, 0.698, 6.791], [3.514, 3.211, 10.821], [9.684, 3.902, 11.602], [7.685, 6.328, 13.239], [-0.017, 4.695, 13.984], [1.014, 4.68, 15.256], [8.864, 2.607, 11.126], [5.242, 8.067, 8.848], [7.757, 3.224, 10.135], [7.548, 4.658, 16.809], [3.756, 8.474, 9.42], [8.5, 3.417, 5.306], [6.584, 8.789, 8.226], [5.666, 2.314, 11.89], [2.505, 7.823, 13.097], [1.533, 9.385, 7.245], [3.312, 3.668, 7.539], [7.314, 9.8, 9.275], [6.201, 1.102, 14.147], [0.505, 9.265, 9.638], [5.182, 1.82, 7.981], [9.405, 8.524, 15.956], [8.192, 1.932, 12.446], [4.153, 2.694, 12.238], [1.046, 8.33, 8.424], [10.035, 8.503, 14.5], [7.588, 9.134, 22.738], [4.09, 0.069, 24.266], [3.662, 7.424, 16.496], [0.617, 10.025, 18.889], [0.64, 6.396, 20.392], [4.094, 4.805, 18.694], [5.846, 0.658, 18.668], [4.159, 8.775, 20.638], [9.312, 2.276, 20.142], [9.335, 5.001, 22.457], [0.583, 3.882, 22.742], [2.338, -0.254, 22.454], [2.336, 4.993, 22.448], [7.501, 1.814, 16.626], [9.338, -0.249, 22.446], [9.389, 3.608, 18.661], [5.529, 7.681, 16.869], [5.838, 6.469, 23.839], [0.586, 0.068, 24.267], [6.239, 8.585, 18.57], [3.915, 0.204, 17.874], [0.583, 2.51, 24.216], [8.298, 7.35, 16.144], [7.533, 6.331, 20.373], [4.082, 2.511, 24.22], [7.645, 4.892, 18.844], [2.335, 2.467, 22.26], [7.434, 8.894, 20.707], [5.757, 2.132, 20.098], [7.585, 5.321, 24.273], [5.794, 6.14, 18.404], [0.517, 3.638, 20.621], [2.48, 9.129, 18.565], [5.847, 3.474, 18.542], [9.336, 7.724, 22.26], [5.836, 7.722, 22.256], [5.777, 7.455, 20.189], [9.337, 6.471, 23.845], [4.087, 5.32, 24.262], [4.022, 6.276, 20.157], [9.338, 2.475, 22.259], [7.549, 3.604, 20.523], [2.338, 6.466, 23.835], [2.337, 7.719, 22.251], [9.338, 1.218, 23.84], [5.838, -0.25, 22.449], [5.838, 1.216, 23.844], [2.229, 2.37, 20.11], [7.606, 1.103, 20.412], [7.588, 0.068, 24.266], [0.587, 9.133, 22.738], [2.337, 1.216, 23.844], [7.544, 10.064, 19.097], [4.116, 3.57, 20.512], [7.586, 7.763, 24.212], [2.468, 7.664, 20.123], [4.086, 7.761, 24.21], [7.589, 2.51, 24.214], [4.086, 3.878, 22.741], [5.838, 4.997, 22.45], [7.587, 3.885, 22.744], [3.79, 1.177, 19.732], [1.119, 0.887, 14.015], [9.304, 6.114, 18.618], [0.589, 7.761, 24.211], [4.088, 9.132, 22.738], [5.254, 9.63, 16.481], [5.989, 3.13, 16.367], [0.589, 5.32, 24.268], [4.516, 1.659, 16.388], [5.832, 2.471, 22.263], [4.384, 4.523, 16.675], [6.999, 7.908, 11.222], [7.556, 5.719, 15.112], [0.408, 5.324, 16.651], [1.746, 7.105, 16.615], [0.313, 8.472, 16.926], [1.554, 1.443, 15.88], [4.705, 9.256, 13.469], [0.5, 8.283, 12.731], [2.222, 3.8, 18.677], [5.863, 6.732, 15.224], [6.266, 4.158, 14.67], [9.228, 0.84, 18.388], [0.497, 4.964, 18.848], [4.617, 10.628, 14.861], [2.162, 6.32, 18.402], [9.332, 7.339, 20.237], [2.088, 5.909, 14.975], [2.843, -0.12, 15.827], [-0.382, 1.675, 16.06], [4.249, 5.35, 14.638], [1.882, 1.088, 17.895], [9.338, 8.939, 19.033], [0.576, 1.106, 20.182]]}, "notes_on_the_results": {"known_limit": "Where our DFT code holds a lanthanide's 4f shell in the core, it uses pslibrary's PAW files with an added f projector. That projector was set by agreement with VASP, so a repeat in VASP isn't wholly independent. "}, "run_times": ["melt and quench of 2 cells with the learned potential PET-MAD, 64 runs (167 atoms): 2,134 to 5,450 s each on 4 vCPUs (AMD EPYC, Intel Xeon).", "r²SCAN relaxation in our DFT code, 127 runs (167 atoms): 148 to 1,973 s each on 16 vCPUs (AMD EPYC, Intel Xeon).", "HSE06 single point in our DFT code, 4 runs (167 atoms): 492 to 807 s each on 16 vCPUs (AMD EPYC)."]}